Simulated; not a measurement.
{"formula": "Ti5Mn4Au", "space_group": "P4/mmm", "property": "vacancy", "of": {"defect": "Mn vacancy", "site": ["Mn", "2h", 0.5, 0.5, 0.2939], "charge": 0}, "method": {"name": "r²SCAN supercell, relaxed in a fixed cell", "program": "dft", "known_error": "In 25 pure metals the vacancy's energy was 0.3 eV from the measured one on average and up to 1.1 eV off; no alloy or metallic compound was checked, and of magnetic compounds only two oxides, whose O vacancies were 0.3 and 0.9 eV too high."}, "notes": ["It is in a ferrimagnetic supercell of 100 atoms that repeats every 9.6 Å.", "In the compound the chemical potential of Mn is at most its element's, and wherever it is lower, the vacancy costs less by as much.", "An element's sites are numbered in the order in which the structure lists them.", "The values leave out spin–orbit coupling.", "The remaining notes are on the crystal's structure and ground state.", "r²SCAN can give a metal moments that are too large, or that the real one lacks, and can choose the wrong order."], "caution": "The crystal's structure or ground state is in some doubt; see the notes after the results.", "structure": {"cell": {"a": 3.022, "c": 15.593}, "sites": [["Ti", "1a", 0, 0, 0], ["Ti", "2g", 0, 0, 0.1983], ["Ti", "2g", 0, 0, 0.3803], ["Mn", "2h", 0.5, 0.5, 0.0966], ["Mn", "2h", 0.5, 0.5, 0.2939], ["Au", "1d", 0.5, 0.5, 0.5]], "relaxed_in": "r²SCAN", "starting_structure": "a calculated one from the Alexandria database"}, "values": {"formation_energy_with_its_atom_put_in_its_element_eV": 1.33, "the_same_with_no_atom_moved_eV": 1.48, "element_as": "antiferromagnetic δ-Mn (space group Im-3m, lower in r²SCAN than its usual form)", "change_of_net_moment_muB": 0.3}, "ground_state": {"method": "r²SCAN", "program": "dft", "energy_above_hull_meV_per_atom": 24, "magnetic_order": "ferrimagnetic", "kind_of_order_is_decided_in_this_method": false}, "notes_on_the_results": {"notes": ["Of the sites that DFT relaxed, the cheapest is Mn2.", "Relaxing moves the nearest atoms: 8 Ti by 0.05 Å inwards on average; 4 Mn by 0.03 Å outwards.", "A learned potential (PET-OMat) gave DFT its first guesses, and found no other low minimum by pushing the atoms around this vacancy. Also relaxed: Mn1, 0.16 eV higher (its largest move is Ti's 0.18 Å). That comparison is only on the relaxation's coarser k-points.", "The remaining notes are on the crystal's structure and ground state.", "The magnetic order is undecided, since the lowest states are too close to rank with confidence."]}, "run_times": {"this_property": ["The learned potential PET-OMat, relaxations of a supercell with a vacancy (99 atoms, 2 defect positions): 31 s on 16 vCPUs (Intel Xeon).", "r²SCAN relaxation in a fixed cell, 3 runs (12 k-points, spin-polarised): from 8.0 min (99 atoms, 7 steps) to 17 min (99 atoms, 5 steps) on 16 vCPUs, summing to 36 min.", "r²SCAN single point, 3 runs (spin-polarised): from 1.7 min (10 atoms, 1,080 k-points) to 3.8 min (99 atoms, 12 k-points) on 16 vCPUs, summing to 8.9 min.", "r²SCAN single point (10 atoms, 120 k-points, spin-polarised): 50 s on 4 vCPUs (Intel Xeon).", "r²SCAN single point (99 atoms, 108 k-points, spin-polarised): 31 min on 32 vCPUs (Intel Xeon).", "Together these used 28 vCPU-hours.", "Its runs, timed or not, include those on the perfect crystal, but not any shared ones behind its element's energy."]}}